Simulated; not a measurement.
{"formula": "Cu2CdSiTeSe3", "space_group": "Cm", "property": "point defect", "of": {"defect": "Cu vacancy"}, "method": {"name": "HSE06 supercell at one k-point, with the atoms held where r²SCAN left them after a search in PBEsol, and corrected for its size", "program": "VASP 6.6.1, with our DFT code for the band gap and the permittivities, and pydefect 0.10.1 for the correction", "known_error": "This sort of defect wasn't checked systematically, but donors' levels deeper than 0.1 eV were 0.3 eV from measured ones on average, and anion vacancies' 0.5 eV."}, "notes": ["Charges from +1 to −1 were calculated, in a supercell of 48 atoms whose images lie 10.7 Å apart. There, at one mean-value k-point, away from Γ, VASP relaxed six defect structures with PBEsol, and then, with r²SCAN, the best at each charge that the defect held. A relaxation stops, often at its first step in the second functional, once it is predicted to gain under 4 meV more in the first or 8 meV in the second, and that gain is counted. One that runs out of steps may have up to 50 meV left. The size correction (after Kumagai and Oba) uses a static permittivity of 11.2 to 12.0 by axis.", "A shallow level's depth isn't the hybrid's own, since the model takes its mass and permittivity from the study in r²SCAN.", "The remaining notes are on the crystal's structure and ground state.", "r²SCAN puts Cu's and Ag's filled d levels too high, so such a compound's gap is typically 0.6 to 1.1 eV too narrow, and can close."], "caution": "Some of these results are doubtful; see the notes after them.", "structure": {"cell": {"a": 8.287, "b": 8.237, "c": 6.878, "beta": 126.03}, "sites": [["Cu", "4b", 0, 0.2373, 0], ["Cd", "2a", 0.4943, 0, 0.4776], ["Si", "2a", 0.9767, 0, 0.4798], ["Te", "2a", 0.3524, 0, 0.7599], ["Se", "2a", 0.8913, 0, 0.7448], ["Se", "4b", 0.3576, 0.2779, 0.2237]], "relaxed_in": "r²SCAN", "starting_structure": "a calculated one from the Open Quantum Materials Database"}, "values": {"host_band_gap_eV": 1.37, "stable_charges": [0, -1], "transition_levels": [{"charges": "0/-1", "above_valence_band_eV": 0.06, "below_conduction_band_eV": 1.32, "kind": "shallow acceptor"}]}, "ground_state": {"method": "r²SCAN", "program": "our DFT code", "energy_above_hull_meV_per_atom": 21, "magnetic_order": "none"}, "notes_on_the_results": {"notes": ["VASP then ran HSE06 on two of the defect's structures and on the perfect cell, with the atoms held. Those are the states that were stable in r²SCAN or might become so, and the hybrid hasn't tested any other charge. The valence-band top is the perfect cell's highest level, moved by r²SCAN's step from its k-point to the true top, and the gap of 1.4 eV is HSE06's by our DFT code. These values leave out spin–orbit coupling, which narrows the ground state's gap by 0.06 eV.", "As the Fermi level rises through the gap, the defect's charge goes from 0 to −1. (0/−1) is shallow: no deeper state of its hole was found, and a hydrogen-like model with a calculated band mass of 0.58 free-electron masses binds it by roughly 0.058 eV. No positive state was found to be stable in the gap.", "Counting from the valence-band top, the study from r²SCAN's energies, in the same gap, has (0/−1) shallow, about 0.058 eV from the valence-band top by a hydrogen-like model.", "At a charge of −1, its 3 nearest Se (at first 2.43 Å away) move about 0.05 Å inwards, and its nearest Te (at first 2.56 Å away) moves about 0.2 Å inwards.", "In HSE06 some of the charge is in a band at a charge of 0, so that state is left out.", "These further numbers aren't settled. A state at a charge of 0 isn't counted, since some of the charge is in a band. If it is counted, then by HSE06's own states, at 0 and −1, (0/−1) lies 0.13 eV above the valence-band top. The energy of so spread a hole depends on the cell. At its one k-point, the perfect crystal's highest filled level lies 0.10 eV below the valence-band top, and the hole gains up to 0.11 eV by exchange with itself."]}, "run_times": {"this_property": ["Our DFT code, r²SCAN single point (8 atoms, 60 k-points): 6 s on 4 vCPUs (AMD EPYC 9R45).", "Our DFT code, HSE06 single point with band energies (8 atoms, 75 k-points, bands at 3 k-points): 87 s on 16 vCPUs (Intel Xeon 6975P-C).", "Our DFT code, r²SCAN single point with band energies (8 atoms, 5×5×5 k-mesh, bands at 4 k-points): 13 s on 4 vCPUs (Intel Xeon 6975P-C).", "Our DFT code, r²SCAN DFPT Γ-point phonons, permittivity and Born charges with their ground state (8 atoms, 200 k-points, further k-points of its own for the field's response): 3.0 min on 16 vCPUs (AMD EPYC).", "pydefect, finite-size charge corrections, 6 runs: 2 to 3 s each on 4 vCPUs, summing to 14 s.", "Its runs, timed or not, include those on the perfect crystal, and the semilocal search for the defect's structures."]}}